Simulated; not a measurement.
{"formula": "ScZr2Ni3", "space_group": "P4/mmm", "property": "optical response and colour of a metal", "method": {"name": "r²SCAN", "program": "dft", "known_error": "In our tests on 21 metals, its reflectance near 633 nm missed the measured one by 4 percentage points in the median, but by 19 to 28 in copper, TiN and AuAl₂, and in an earlier test by 38 in VN."}, "notes": ["The spectrum is that of independent particles, without local fields or spin–orbit coupling. The free electrons' damping isn't calculated, but taken as 0.1 eV. The transitions between bands are smeared by 0.1 eV, and their lifetimes, which would smooth peaks and dips, are left out.", "A reflectance is a flat surface's at normal incidence, and the colour is that of its mirror reflection in daylight. They and ε are means over polarisations. The film is free-standing and has that mean ε, and the sunlight is AM1.5G. The sphere is far smaller than the wavelength, and a value for a range is a mean over photon energy. The dip is the lowest clear local minimum from 390 to 750 nm, and its place is only rough.", "The lowest plasmon is taken as the first energy at which ε₁ rises through zero with an ε₂ under 2, or under 5 if that zero is sharp. The strongest peak of energy loss can lie far higher. Over 8 eV ε₁ often grazes zero, so the plasmon can be many eV wide, and another zero could have counted. Its energy hasn't been tested against measurement."], "structure": {"cell": {"a": 3.182, "c": 9.574}, "sites": [["Sc", "1a", 0, 0, 0], ["Zr", "2g", 0, 0, 0.3314], ["Ni", "1d", 0.5, 0.5, 0.5], ["Ni", "2h", 0.5, 0.5, 0.1726]], "relaxed_in": "r²SCAN", "starting_structure": "a guess, made by putting other elements into a known structure and scaling its cell"}, "values": {"unscreened_plasma_energy_of_free_electrons_eV": 5.24, "least_unscreened_plasma_energy_over_polarisations_eV": 4.37, "polarisation_of_plasmon_and_onset": "across c", "lowest_plasmon_eV": 13.78, "interband_onset_eV": null, "reflectance_percent": {"450 nm": 40, "550 nm": 43, "633 nm": 44, "650 nm": 45}, "permittivity_at_633_nm": {"ε1": 0.32, "ε2": 12}, "dip_in_reflectance": {"wavelength_nm": 480, "reflectance_percent": 40}, "interband_ε2": {"0.5 eV": 55, "0.75 eV": 30, "1 eV": 23, "1.25 eV": 15, "1.5 eV": 11, "2 eV": 11, "3 eV": 14, "5 eV": 12}, "colour_CIELAB": {"L*": 71, "a*": 1, "b*": 2, "C*": 3}, "sunlight_absorbed_by_an_opaque_piece_percent": 42, "daylight_through_a_10_nm_film_percent": 36, "width_of_hyperbolic_range_eV": 0.0, "absorption_of_a_small_sphere_in_water_um2_per_um3": {"400 to 700 nm": 17, "700 to 1350 nm": 8.0}, "mean_interband_ε2_from_800_to_2500_nm": 24}, "ground_state": {"method": "r²SCAN", "program": "dft", "energy_above_hull_meV_per_atom": 93, "magnetic_order": "none"}, "notes_on_the_results": {"notes": ["The free electrons' plasma energy is 5.24 eV (5.6 across c and 4.4 along c). The plasmon is given for light polarised across c, where the crystal conducts best. That polarisation's ε₁ first rises through zero at 1.90 eV, but with an ε₂ of 11 that is too damped to count as a plasmon. The lowest zero that is sharp, or has little loss, is the plasmon at 13.78 eV.", "Up to 8 eV, the mean ε₂ of the transitions between bands has local peaks of 14 at 3.2 eV and 5.1 at 7.1 eV. For light polarised across c, the ε₂ of the transitions between bands is already over 1 at 0.3 eV, the lowest energy that is looked at, so no onset is given. A clear window, in which it stays under 1 just above the plasmon, is looked for only where the plasmon lies under 5 eV.", "At 633 nm, by axis, ε is 0.72 + 11i across c and −0.48 + 12i along c. Depending on the polarisation, it reflects 43% across c and 46% along c, a contrast of 3 points.", "The absorption of a small sphere of it in water has no strong, clear peak between 0.5 and 5 eV, but rises to 44 μm² per μm³ by 5 eV. The sphere's plasmon needs ε₁ near −3.5 and a small ε₂.", "From 4.40 eV to 4.59 eV, ε₁ is negative for one polarisation and positive for another, and that is the widest of several such stretches. But to count as hyperbolic it has to be larger in size than ε₂ in both, and no such range is 0.05 eV wide. Within that stretch it comes nearest at 4.51 eV, where ε is 0.29 + 13i across c and −0.28 + 12i along c."]}, "run_times": {"this_property": ["r²SCAN single point with independent-particle optics (6 atoms, 588 k-points, 147-point k-mesh for the optics, 107 bands, k·p interpolation between the k-points): 47 s on 4 vCPUs (AMD EPYC)."]}}